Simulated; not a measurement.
{"series": "The intrinsic stacking fault on (1 1 1) in zinc-blende GaSb, by biaxial strain", "what_changes": "the biaxial strain", "about": "These values are gathered from the members' own records, and the series may have further members that aren't given here. A pair of members is compared in the methods that have both. The methods disagree on it if two put it in opposite orders, each by more than any stated margin, and it's otherwise too close to tell if one is within that margin. Signs are counted likewise. A percentage is null where the mean size is within the margin. Agreement between methods doesn't show that they're right.", "quantities": [{"quantity": "the fault's energy, in mJ/m²", "methods_and_checks": [{"for": ["−2% of biaxial strain", "+2% of biaxial strain"], "about": "r²SCAN relaxed a member in the DFT code, with plane waves and PAW, and any other functional is a single point on that structure, scaled to its own volume but for HSE06 and TASK. The strain lies in the fault's plane, and the crystal is free along the normal. Against measured intrinsic, I2 and single Shockley faults in 20 semiconductors, the median error was 10% (6 mJ/m²) in r²SCAN, 11% in HSE06, 18% in PBEsol and 29% in LDA. r²SCAN missed by a factor of 1.7 to 4.6 in ZnO, where it was low, and in GaN, InN, BeO, ZnS and ZnSe, where it was high. Other stackings' energies weren't checked. The effect of strain or of carriers hasn't been checked against measurements."}, {"for": ["none"], "about": "r²SCAN relaxed a member in the DFT code, with plane waves and PAW, and any other functional is a single point on that structure, scaled to its own volume but for HSE06 and TASK. Against measured intrinsic, I2 and single Shockley faults in 20 semiconductors, the median error was 10% (6 mJ/m²) in r²SCAN, 11% in HSE06, 18% in PBEsol and 29% in LDA. r²SCAN missed by a factor of 1.7 to 4.6 in ZnO, where it was low, and in GaN, InN, BeO, ZnS and ZnSe, where it was high. Other stackings' energies weren't checked."}], "members": [{"member": "−2% of biaxial strain", "r2SCAN": 37.2, "HSE06": 33.6, "PBEsol": 35.1, "LDA": 36.0}, {"member": "none", "r2SCAN": 48.8, "HSE06": 43.8, "PBEsol": 45.9, "LDA": 48.0}, {"member": "+2% of biaxial strain", "note": "In HSE06 the DFT code warned of gap_may_close. That is a numerical caution on a cell with little or no gap, and not a finding.", "r2SCAN": 61.1, "HSE06": 54.2, "PBEsol": 57.4, "LDA": 60.8}], "agreement": {"margin": 2.0, "all methods": {"on_each_member's_sign": {"agree": 3, "disagree": 0}, "on_each_pair's_order": {"agree": 3, "disagree": 0}}, "HSE06 against r2SCAN": {"on_each_member's_sign": {"agree": 3, "disagree": 0}, "on_each_pair's_order": {"agree": 3, "disagree": 0}, "mean_difference": -5.17, "mean_absolute_difference_as_percent_of_the_mean_size": 10.5, "mean_absolute_difference_in_changes_between_members_as_percent_of_their_mean_size": 13.8}, "PBEsol against r2SCAN": {"on_each_member's_sign": {"agree": 3, "disagree": 0}, "on_each_pair's_order": {"agree": 3, "disagree": 0}, "mean_difference": -2.9, "mean_absolute_difference_as_percent_of_the_mean_size": 5.9, "mean_absolute_difference_in_changes_between_members_as_percent_of_their_mean_size": 6.7}, "LDA against r2SCAN": {"on_each_member's_sign": {"agree": 3, "disagree": 0}, "on_each_pair's_order": {"agree": 3, "disagree": 0}, "mean_difference": -0.767, "mean_absolute_difference_as_percent_of_the_mean_size": 1.6, "mean_absolute_difference_in_changes_between_members_as_percent_of_their_mean_size": 3.8}}}, {"quantity": "the narrowing of the gap in the repeated cell, in eV", "methods_and_checks": [{"for": ["−2% of biaxial strain", "+2% of biaxial strain"], "about": "Repeating the fault confines an edge that it doesn't bind, which lessens a narrowing or makes it negative. A lone fault has no such part. r²SCAN relaxed a member in the DFT code, with plane waves and PAW, and any other functional is a single point on that structure, scaled to its own volume but for HSE06 and TASK. Against 12 measured falls of an exciton's energy at stacking faults, HSE06's narrowing had a median error of 23% (0.03 eV). It was within 15% for six of seven faults in 4H-SiC and 78% too large for the (4,1) fault, and 31 to 52% too small in GaN, ZnO and GaAs. Other boundaries' levels weren't checked. Cells half as long again moved five narrowings by 0.02 eV (14%) on average, and more than doubled 3C-SiC's, which is polar. The effect of strain or of carriers hasn't been checked against measurements."}, {"for": ["none"], "about": "Repeating the fault confines an edge that it doesn't bind, which lessens a narrowing or makes it negative. A lone fault has no such part. r²SCAN relaxed a member in the DFT code, with plane waves and PAW, and any other functional is a single point on that structure, scaled to its own volume but for HSE06 and TASK. Against 12 measured falls of an exciton's energy at stacking faults, HSE06's narrowing had a median error of 23% (0.03 eV). It was within 15% for six of seven faults in 4H-SiC and 78% too large for the (4,1) fault, and 31 to 52% too small in GaN, ZnO and GaAs. Other boundaries' levels weren't checked. Cells half as long again moved five narrowings by 0.02 eV (14%) on average, and more than doubled 3C-SiC's, which is polar."}], "members": [{"member": "−2% of biaxial strain", "HSE06": 0.002, "r2SCAN": 0.012, "TASK": 0.011}, {"member": "none", "HSE06": 0.005, "r2SCAN": 0.013, "TASK": 0.01}, {"member": "+2% of biaxial strain", "note": "In HSE06 the DFT code warned of gap_may_close. That is a numerical caution on a cell with little or no gap, and not a finding.", "HSE06": -0.008, "r2SCAN": 0.05, "TASK": -0.007}], "agreement": {"margin": 0.01, "all methods": {"on_each_member's_sign": {"agree": 0, "disagree": 0, "too_close_to_tell": 3}, "on_each_pair's_order": {"agree": 0, "disagree": 2, "too_close_to_tell": 1}}, "r2SCAN against HSE06": {"on_each_member's_sign": {"agree": 0, "disagree": 0, "too_close_to_tell": 3}, "on_each_pair's_order": {"agree": 0, "disagree": 1, "too_close_to_tell": 2}, "mean_difference": 0.0253, "mean_absolute_difference_as_percent_of_the_mean_size": null, "mean_absolute_difference_in_changes_between_members_as_percent_of_their_mean_size": null}, "TASK against HSE06": {"on_each_member's_sign": {"agree": 0, "disagree": 0, "too_close_to_tell": 3}, "on_each_pair's_order": {"agree": 1, "disagree": 0, "too_close_to_tell": 2}, "mean_difference": 0.005, "mean_absolute_difference_as_percent_of_the_mean_size": null, "mean_absolute_difference_in_changes_between_members_as_percent_of_their_mean_size": null}}}]}